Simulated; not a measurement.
{"step": "cyclo[CH2CH2CH2CHCH2CH2CHCH]* → cod* + H*", "abbreviations": {"cod": "1,5-cyclooctadiene, C8H12"}, "face": "IrSi(011)", "about": "Part of a network of reactions for the thermal atomic layer deposition of IrSi on itself. The slab was cut from the crystal at rev-vdW-DF2's lattice (a = 5.556, b = 3.295, c = 6.265 Å), and is 7.4 Å thick, with its lowest 50% of atoms held and Si outermost. In rev-vdW-DF2 it had the lowest surface energy, by only 1 to 3%, of 38 endings of 9 low-index faces that aren't polar, each in its smallest cell, at chemical potentials midway between those of the film's equilibria with its two neighbouring solids. In rev-vdW-DF2's tests of this slab with Cl, CO and an adatom, a finer k-mesh than the energies' moved an energy of adsorption by up to 0.03 eV (1.6%), and more held layers by 0.07 eV (4.1%), where the percentages are of those energies' mean size.", "method": "Plane-wave PAW DFT in our DFT code. rev-vdW-DF2 made the structures and vibrations, from starts that learned potentials proposed, and r²SCAN+rVV10, optB88-vdW and RPBE are single points on those structures. optB88-vdW is close kin to rev-vdW-DF2, so their agreement shows little, and RPBE has no dispersion, so it binds large fragments too weakly. A star marks what is adsorbed. Each fragment is alone in its cell on a clean face, where a film that grows is crowded and rough. Energies are electronic, with no zero-point energy unless they say so. The slab is Ir48Si48, with its lowest 48 atoms held, in a cell of 1.57 nm² by 25 Å, with a dipole correction. Its k-mesh is 2×2 shifted for structures and 2×2 shifted for energies, which are extrapolated from a Gaussian smearing of 0.2 eV. Each energy had a search for lower electronic states. rev-vdW-DF2's also tested for a magnet, and the other methods have spin only where it found one. Wavenumbers are with the slab held still, so by the reduced mass the stretch of a bond to one of its atoms is too low, by up to about half where that atom is much the lighter. Reactants and products are each at their lowest found, and apart, from runs that aren't among those timed here. Atoms count as bonded within 1.22 times the sum of their covalent radii plus 0.1 Å, and hollows of different stacking aren't told apart.", "search": "The learned potential PET-MAD began 18 scans and 40 guesses with the bonds half made, and refined the lowest, which it also tried at 24 other places. Another learned potential climbed from 32 copies of the lowest tops. DFT tried 2 of the lowest paths, and a lower one may exist. Moves between sites and conformers are taken to be faster than the step. One calculator jumped between all these structures, which is the likely cause of any warning on its trajectory's energy.", "known_errors": ["Against 15 barriers of small molecules on Ru, Rh, Ir and NiAl, derived from measurements (three are those of functionals that match molecular beams, one of them RPBE), the mean absolute error was 0.41 eV (46% of the mean size) in rev-vdW-DF2, 0.50 (55%) in r²SCAN+rVV10, 0.35 (39%) in optB88-vdW and 0.16 (18%) in RPBE. On average rev-vdW-DF2 put the 7 from the gas 0.56 eV (77%) too low, the 5 splittings on the surface 0.29 eV (31%) too low and the 3 recombinations 0.28 eV (22%) too high. In rev-vdW-DF2, 29 differences between them of over 0.2 eV (0.87 on average) were 58% off, and 86% had the right sign. So rev-vdW-DF2 missed our pass mark (0.2 eV and 25%, with differences under 50% off and 85% right in sign). RPBE met it. Trends between faces are barely tested. No measured case had a halogen, a precursor or a large ligand, or was on Mo or a silicide.", "A random 162 steps were searched again on PET-MAD alone, about three times as hard and from another seed. In rev-vdW-DF2 its top was over 0.1 eV lower (about 14% of a typical barrier) in 24, and that much higher in 11. Only 10 of the lower ones were converged saddles that lead to the products, and those were at most 0.5 eV lower.", "As a test of the program alone, VASP made r²SCAN+rVV10 single points on the same structures for 1099 steps of smaller fragments without spin. Its barriers differed from our DFT code's by a mean 0.004 eV (0.6% of their mean size), and by at most 0.03."], "outcome": "The top is a saddle that was converged on DFT's forces, with a negative curvature along its mode. DFT relaxations from its two sides gave the structures before and after it. Those could stop at 0.05 eV/Å, so either may be a shelf and no true minimum.", "top_above_the_reactants_eV": {"rev-vdW-DF2": 1.04, "r²SCAN+rVV10": 1.0, "optB88-vdW": 1.18, "RPBE": 1.13, "range": "0.18 eV, 17% of their mean size (0.18 eV without RPBE)"}, "reaction_energy_eV": {"rev-vdW-DF2": 0.4, "r²SCAN+rVV10": 0.23, "optB88-vdW": 0.6, "RPBE": 0.63, "range": "0.40 eV, 86% of their mean size (0.37 eV without RPBE)", "signs": "agree"}, "rates": {"about": "By transition-state theory, at kT/h over the highest in free energy of the top and the two sides, with no tunnelling, diffusion or count of equivalent paths. Where two fragments meet, a constant is per site, and is to be multiplied by both coverages. The adsorbate's atoms vibrate harmonically on a rigid slab, with imaginary modes and those under 50 cm⁻¹ raised to that, which understates the entropy of what is loosely bound.", "°C": [200, 300, 400], "forward": {"rev-vdW-DF2_zero_point_change_to_the_top_eV": -0.12, "rev-vdW-DF2_prefactor_over_the_top_at_300_°C_per_s": "4.0e+12", "log10_rate_constant_per_s": {"rev-vdW-DF2": [2.8, 4.6, 5.8], "r²SCAN+rVV10": [3.2, 4.9, 6.1], "optB88-vdW": [1.3, 3.3, 4.8], "RPBE": [1.8, 3.8, 5.2], "range": [1.9, 1.6, 1.3], "range_without_RPBE": [1.9, 1.6, 1.3]}}, "backward": {"rev-vdW-DF2_zero_point_change_to_the_top_eV": -0.02, "rev-vdW-DF2_prefactor_over_the_top_at_300_°C_per_s": "1.2e+13", "log10_rate_constant_per_s": {"rev-vdW-DF2": [6.5, 7.7, 8.5], "r²SCAN+rVV10": [5.0, 6.5, 7.5], "optB88-vdW": [7.1, 8.2, 8.9], "RPBE": [8.0, 8.9, 9.6], "range": [3.0, 2.4, 2.1], "range_without_RPBE": [2.1, 1.7, 1.4]}}}, "in_rev-vdW-DF2": {"apart": {"cyclo[CH2CH2CH2CHCH2CH2CHCH]*": "C to 1 Ir; C to 1 Si (×2)", "cod*": "C to 1 Ir (×2); C to 1 Si (×2)", "H*": "H to 1 Ir"}, "along_the_path": {"before": {"eV_against_the_top_on_the_structures_mesh": -0.57, "parting_C11–H13_Å": 1.12, "bonded": "C to 1 Ir; C to 1 Si (×2)"}, "top": {"eV_against_the_top_on_the_structures_mesh": 0.0, "parting_C11–H13_Å": 1.81, "bonded": "C to 1 Ir; C to 1 Si (×2); H to 1 Ir"}, "after": {"eV_against_the_top_on_the_structures_mesh": -0.03, "parting_C11–H13_Å": 2.24, "bonded": "C to 1 Ir; C to 1 Si (×2); H to 1 Ir"}}, "at_the_top": {"bonds_to_the_slab_Å": {"C1–Ir(s)": [2.2], "C3–Si(s)": [1.91], "H13–Ir(s)": [1.62], "C14–Si(s)": [2.06]}, "own_bonds_Å": {"C1–C3": 1.54, "C3–C5": 1.54, "C5–C8": 1.53, "C8–C11": 1.49, "C11–C14": 1.42, "C14–C16": 1.53, "C1–C19": 1.53, "C16–C19": 1.55}, "bader_charge_e": -0.91, "bader_charges_e": {"C1": -0.11, "C3": -0.62, "C5": 0.06, "C8": 0.04, "C11": -0.05, "C14": -0.42, "C16": 0.05, "C19": 0.04}, "work_function_eV": {"clean": 4.95, "with_it": 4.11}, "d_band_centre_of_the_bonded_atoms_when_clean_eV": -2.11, "largest_move_of_a_slab_atom_Å": 0.22, "wavenumbers_cm-1": "142i 89 120 139 165 192 223 264 296 330 397 425 458 521 564 588 652 663 721 765 790 797 825 847 940 949 962 978 1015 1050 1075 1113 1126 1164 1204 1213 1217 1243 1265 1281 1315 1323 1343 1350 1356 1380 1407 1420 1440 1448 1931 2844 2861 2899 2916 2925 2929 2937 2938 2956 2964 2972 3018", "structure_Å": "C1 0.00 0.00 1.45; H2 -0.65 0.88 1.32; C3 1.38 0.53 1.88; H4 1.27 1.60 2.10; C5 2.07 -0.08 3.10; H6 1.32 -0.21 3.90; H7 2.78 0.67 3.49; C8 2.89 -1.37 2.95; H9 3.86 -1.15 2.47; H10 3.17 -1.71 3.98; C11 2.31 -2.58 2.30; H12 3.04 -3.38 2.09; H13 2.83 -1.90 0.71; C14 0.95 -2.97 2.18; H15 0.85 -4.06 2.24; C16 -0.19 -2.25 2.91; H17 -1.02 -2.98 2.97; H18 0.14 -2.10 3.95; C19 -0.79 -0.94 2.36; H20 -1.73 -1.18 1.83; H21 -1.10 -0.33 3.24; Ir(s) -0.01 -0.72 -0.63; Si(s) 2.13 0.51 0.12; Ir(s) 2.70 -1.68 -0.89; Si(s) 0.73 -2.89 0.14"}}, "run_times": ["a search for a fragment's poses with the learned potential PET-MAD (117 atoms): 583 s on 16 vCPUs (AMD EPYC).", "a search for a step's saddles with the learned potential PET-MAD (117 atoms): 617 s on 16 vCPUs (Intel Xeon).", "rev-vdW-DF2 search for a saddle and its ends in our DFT code, with the learned potential PET-MAD choosing the steps (117 atoms): 853 s on 16 vCPUs (Intel Xeon).", "rev-vdW-DF2 relaxation of a slab in our DFT code (96 atoms): 55 s on 16 vCPUs (AMD EPYC).", "rev-vdW-DF2 single point on a slab in our DFT code, with a search for lower electronic states, 3 runs (96 to 117 atoms): 29 to 316 s each on 16 vCPUs (AMD EPYC).", "r²SCAN+rVV10 single point on a slab in our DFT code, with a search for lower electronic states, 2 runs (96 to 117 atoms): 116 to 178 s each on 16 vCPUs (AMD EPYC).", "optB88-vdW single point on a slab in our DFT code, with a search for lower electronic states, 2 runs (96 to 117 atoms): 31 to 66 s each on 16 vCPUs (AMD EPYC, Intel Xeon).", "RPBE single point on a slab in our DFT code, with a search for lower electronic states, 2 runs (96 to 117 atoms): 21 to 46 s each on 16 vCPUs (AMD EPYC).", "searches for saddles and their ends with a learned potential, and not DFT (117 atoms): 19 s on one shared H100.", "rev-vdW-DF2 force constants of an adsorbate by finite differences in our DFT code, 4 runs (117 atoms): 694 to 1,028 s each on 16 vCPUs (AMD EPYC, Intel Xeon)."]}